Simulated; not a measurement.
{"formula": "Ga2TeSe2", "space_group": "Cc", "property": "refractive index and optical absorption", "method": {"name": "r²SCAN+rVV10 by independent particles, moved to HSE06's gap, without excitons, local fields, phonons or spin–orbit coupling", "program": "dft", "known_error": "In our tests on 54 crystals with direct gaps over 1.2 eV, it missed the refractive index measured below the gap by 3% on average, while Abbe numbers were about a quarter too high, and absorption near the edge was often only half the measured."}, "notes": ["If p, d or f levels of Te form a band edge, spin–orbit coupling mixes them, which can shrink the spread between polarisations.", "The onsets share the error of HSE06's gap. In our tests on 150 semiconductors to which it gave 1 to 4 eV, HSE06 missed the measured gap by 0.3 eV on average, and was up to about 1 eV too narrow in ionic ones.", "The remaining notes are on the crystal's structure and ground state.", "The gap in r²SCAN+rVV10 is typically 20 to 30% too narrow, by our tests."], "caution": "Some of these results are doubtful; see the notes after them.", "values": {"refractive_index_at_long_wavelengths": 2.72, "electronic_permittivity": 7.38, "refractive_index_at_589_nm": 3.03, "refractive_index_at_589_nm_by_polarisation": {"along b": 2.98, "at 21° from a": 3.0, "at 10° from c": 3.11}, "birefringence_at_long_wavelengths": 0.065, "birefringence_at_589_nm": 0.134, "abbe_number": null, "onset_of_direct_absorption_at_1_per_μm_eV": 2.25, "onset_above_band_gap_eV": 0.13, "onset_of_direct_absorption_at_10_per_μm_eV": 2.96, "direct_absorption_at_589_nm_per_μm": 0, "efficiency_of_an_ideal_solar_cell_0.5_μm_thick_by_direct_absorption_percent": 16.5}, "structure": {"cell": {"a": 11.899, "b": 7.017, "c": 7.638, "beta": 120.88}, "sites": [["Ga", "4a", 0, 0.0547, 0], ["Ga", "4a", 0.1673, 0.3934, 0.5057], ["Te", "4a", 0.0171, 0.4164, 0.1082], ["Se", "4a", 0.2065, 0.0895, 0.6528], ["Se", "4a", 0.3642, 0.4118, 0.1246]], "relaxed_in": "r²SCAN+rVV10", "starting_structure": "a calculated one from the Open Quantum Materials Database"}, "ground_state": {"method": "r²SCAN+rVV10", "program": "dft", "energy_above_hull_meV_per_atom": 26, "magnetic_order": "none"}, "notes_on_the_results": {"notes": ["Every transition is moved up by 0.47 eV, which makes the least direct gap 2.12 eV, as in HSE06. That is also its band gap.", "The transition across r²SCAN+rVV10's least direct gap, at Γ, is allowed: its Kane energy 2|p|²/m is 2.60 eV, as a mean over polarisations. That is summed over the 2 transitions within about 0.03 eV of the lowest.", "Some polarisation reaches 1 per μm at 2.14 eV, and at 2.53 eV all of them do, a spread of 0.39 eV. The first polarisation lies at 7° from c and the last at 43° from a, 85° apart.", "Up to 9 eV, the mean ε₂, smoothed by 0.1 eV, has a peak of 11 at 5.8 eV.", "The mean index rises by 0.3193 from 656 to 486 nm, for an Abbe number of 6.4, which doesn't count, since the crystal absorbs at or near those wavelengths.", "Sunlight (AM1.5G) offers 12.1 mA/cm² above the band gap of 2.12 eV, of which a film 500 nm thick on a mirror, with no reflection at its front, absorbs 9.9. With only the radiative loss of a perfect absorber with that gap, a film's efficiency would be 16.5%.", "Spin–orbit coupling, which is left out, narrows the least direct gap by 0.11 eV, and may move the onsets by as much. The absorption at 589 nm could then be much stronger.", "The remaining notes are on the crystal's structure and ground state.", "The crystal lies 26 meV per atom above another structure of this formula, one from the Materials Project in space group I4_1md."]}, "run_times": {"this_property": ["HSE06 single point with band energies (10 atoms, 36 k-points, bands at 4 k-points): 26 s on 16 vCPUs (AMD EPYC).", "r²SCAN+rVV10 single point with independent-particle optics (10 atoms, 60 k-points, 124 bands, k·p interpolation between the k-points): 65 s on 4 vCPUs (AMD EPYC).", "r²SCAN+rVV10 single point with independent-particle optics (10 atoms, 60 k-points, 1 k-point for the optics, 19 empty bands): 45 s on 4 vCPUs (AMD EPYC).", "Together these used 14 vCPU-minutes."]}}